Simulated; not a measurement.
{"formula": "SrAlSiH", "space_group": "P3m1", "property": "surface energy and band edges", "of": {"face": "(0 0 0 1)", "terminations": ["Al, with Si at 0.47 Å beneath it as cut", "H, with Sr at 0.55 Å beneath it as cut"]}, "method": {"name": "r²SCAN on a slab", "program": "dft"}, "notes": ["The cut breaks 6.5 Al–H (1.74 Å) bonds per nm², besides 19.5 Sr–Al (3.34 Å) contacts, for the two new faces together.", "The slab's two sides differ, so its energy and stress are their means, and any pair of numbers is in the order of the terminations.", "The slab is bare and stoichiometric. A learned potential (PET-OMat) chose its cut."], "caution": "Some of these results are doubtful; see the notes after them.", "structure": {"cell": {"a": 4.217, "c": 4.973}, "sites": [["Sr", "1a", 0, 0, 0], ["Al", "1b", "1/3", "2/3", 0.459], ["Si", "1c", "2/3", "1/3", 0.5534], ["H", "1b", "1/3", "2/3", 0.1099]], "relaxed_in": "r²SCAN", "starting_structure": "a calculated one from the Materials Project", "slab": {"atoms": 20, "thickness_A": 24.9, "surface_cell": {"a": 4.22, "b": 4.22, "gamma": 120.0}}}, "values": {"mean_surface_energy_J_per_m2": null, "ionisation_energy_eV": null, "electron_affinity_eV": null}, "ground_state": {"method": "r²SCAN", "program": "dft", "energy_above_hull_meV_per_atom": 0, "magnetic_order": "none"}, "notes_on_the_results": {"notes": ["As cut, the slab has an electric field inside, from a polar cut or from charge that passes between its sides, and it wasn't relaxed. Another termination of this face needn't have one. Such a field tilts a slab's levels, and makes its energy depend on its thickness. So its figures are unreliable, and none is given as a value.", "The remaining notes are on the crystal's structure and ground state.", "At its size, the gap in r²SCAN is typically 20 to 40% too narrow, by our tests, and can be under half the real one."], "on_the_method": {"known_error": "None applies, since it gives no value."}}, "run_times": {"this_property": ["The learned potential PET-OMat, first guess at the structure, which DFT may not use (4 atoms): 10 s on 4 vCPUs (Intel Xeon).", "The learned potential PET-OMat, screening and relaxations of candidate slabs, 5 runs (at most 128 atoms): from 22 s (1 face) to 2.4 min (14 faces) on 16 vCPUs (AMD EPYC), summing to 4.5 min.", "r²SCAN single point, 17 runs: from 5 s (4 atoms, 384 k-points) to 2.1 min (4 atoms, 3,887 k-points) on 4 vCPUs, summing to 12 min.", "r²SCAN single point, 15 runs: from 14 s (24 atoms, 42 k-points, cell with vacuum) to 4.2 min (56 atoms, 65 k-points, cell with vacuum) on 16 vCPUs, summing to 16 min.", "r²SCAN relaxation in a fixed cell, 7 runs (cell with vacuum): from 17 s (16 atoms, 30 k-points, 4 steps) to 81 s (28 atoms, 81 k-points, 5 steps) on 16 vCPUs, summing to 4.5 min.", "r²SCAN single point with band energies, 2 runs (cell with vacuum): 53 s (24 atoms, 42 k-points, bands at 33 k-points) and 1.7 min (40 atoms, 24 k-points, bands at 29 k-points) on 16 vCPUs (Intel Xeon).", "r²SCAN single point with band energies, 2 runs (4 atoms, bands at 1 k-point): 7 s (288 k-points) and 10 s (243 k-points) on 4 vCPUs (Intel Xeon).", "HSE06 single point with band energies (4 atoms, 243 k-points, bands at 2 k-points): 10 s on 16 vCPUs (AMD EPYC).", "HSE06 single point, 3 runs (cell with vacuum): from 42 s (16 atoms, 16 k-points) to 53 s (20 atoms, 25 k-points) on 16 vCPUs (Intel Xeon), summing to 2.3 min.", "Together these used 8.8 vCPU-hours.", "These runs were for 7 cuts of its faces together."]}}